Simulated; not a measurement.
{"formula": "TiNb2S6", "space_group": "C2/m", "property": "band gap", "method": {"name": "HSE06, without phonons or spin–orbit coupling", "program": "dft", "known_error": "In our tests HSE06 closed several narrow gaps, of up to 0.3 eV, and an optical one of 0.75 eV. A zero can also be false where the real crystal has a lower symmetry."}, "notes": ["The calculation keeps the crystal's symmetry, so it could miss a gap that needs orbitals or charges to order, or atoms to pair."], "values": {"band_gap_eV": 0.0}, "structure": {"cell": {"a": 13.116, "b": 3.378, "c": 8.285, "beta": 108.32}, "sites": [["Ti", "2a", 0, 0, 0], ["Nb", "4i", 0.3321, 0, 0.6669], ["S", "4i", 0.0259, 0, 0.3042], ["S", "4i", 0.3101, 0, 0.3587], ["S", "4i", 0.3631, 0, 0.9756]], "relaxed_in": "r²SCAN+rVV10", "starting_structure": "a calculated one from the Alexandria database"}, "ground_state": {"method": "r²SCAN+rVV10", "program": "dft", "energy_above_hull_meV_per_atom": 32, "band_gap_eV": 0.0, "magnetic_order": "none"}, "run_times": {"this_property": ["HSE06 single point with band energies (9 atoms, 96 k-points, bands at 8 k-points): 19 s on 16 vCPUs (AMD EPYC).", "HSE06 single point (9 atoms, 96 k-points): 19 s on 16 vCPUs (AMD EPYC).", "Together these used 10 vCPU-minutes."]}}